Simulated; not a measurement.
{"formula": "La2Pd3CuSi4", "space_group": "P-4m2", "property": "relaxed structure and formation energy", "method": {"name": "r²SCAN", "program": "dft", "known_error": "On alloys and other crystals with few anions or none in our tests, it missed measured formation enthalpies by 0.05 eV per atom and volumes by 1.5% on average. Its competing phases and elements may have used any of our builds. Put on one zero, their energies agreed within 0.13 meV per atom in nine of ten, but about one magnetic run in fifty ended in another state."}, "notes": ["A learned potential took the relaxation's first steps, and DFT finished it. No distortion of lower symmetry was looked for, except any that an order of spins or orbitals brings, so the crystal may be unstable against one.", "The hull is built from a list of measured and predicted phases of these elements, in the same method. Most of those were relaxed by a learned potential and then loosely by DFT, which in a few left the potential's cell as it was.", "In our tests the cohesive energies of 22 transition metals missed by 0.4 eV per atom on average, and a compound carries its elements' errors in proportion.", "The states at the Fermi level are averaged over about 0.1 eV.", "A label such as Pd1 counts that element's sites, in the structure's order.", "The formation energy is relative to double hcp La, fcc Pd (ferromagnetic in r²SCAN, unlike the real metal; the moments lower that metal by about 10 meV per Pd atom), fcc Cu and diamond Si.", "Our list of phases has no other structure of this formula, so none was compared."], "structure": {"cell": {"a": 4.258, "c": 9.986}, "sites": [["La", "2g", 0, 0.5, 0.25], ["Pd", "1a", 0, 0, 0], ["Pd", "2g", 0, 0.5, 0.621], ["Cu", "1b", 0.5, 0.5, 0], ["Si", "1c", 0.5, 0.5, 0.5], ["Si", "1d", 0, 0, 0.5], ["Si", "2g", 0, 0.5, 0.8725]], "relaxed_in": "r²SCAN", "before_relaxation": {"source": "a calculated one from the Alexandria database", "space_group": "P-4m2", "cell": {"a": 4.278, "c": 10.019}, "sites": [["La", "2g", 0, 0.5, 0.2497], ["Pd", "1a", 0, 0, 0], ["Pd", "2g", 0, 0.5, 0.6219], ["Cu", "1b", 0.5, 0.5, 0], ["Si", "1c", 0.5, 0.5, 0.5], ["Si", "1d", 0, 0, 0.5], ["Si", "2g", 0, 0.5, 0.8713]]}}, "values": {"formation_energy_eV_per_atom": -0.841, "energy_above_hull_meV_per_atom": 31, "cohesive_energy_eV_per_atom": 5.11, "band_gap_eV": 0.0, "states_at_fermi_level_per_eV_per_atom": 0.38, "unenhanced_sommerfeld_coefficient_mJ_per_K2_per_mol_of_atoms": 0.9, "density_g_per_cm3": 7.09, "volume_Å3_per_atom": 18.11, "magnetic_order": "none", "dimensions_of_bonding": 3, "is_polar": false, "nearest_neighbours_Å": {"Pd–Si": 2.45, "Cu–Si": 2.48, "La–Si": 3.25}, "neighbours": {"La": "8 Si (4 at 3.25 and 4 at 3.28 Å), 6 Pd (4 at 3.27 and 2 at 3.28 Å) and 2 Cu at 3.28 Å [1 more Si at 3.77 Å]", "Pd1": "4 Si at 2.48 Å, 4 Cu at 3.01 Å and 4 La at 3.28 Å", "Pd2": "5 Si (4 at 2.45 and 1 at 2.51 Å) and 4 La at 3.27 Å", "Cu": "4 Si at 2.48 Å, 4 Pd at 3.01 Å and 4 La at 3.28 Å", "Si1 and Si2": "4 Pd at 2.45 Å, 4 Si at 3.01 Å and 4 La at 3.28 Å", "Si3": "3 Pd (2 at 2.48 and 1 at 2.51 Å), 2 Cu at 2.48 Å and 4 La at 3.25 Å [1 more La at 3.77 Å]"}, "shortest_distances_of_other_pairs_Å": {"Pd–Pd": 3.86}, "lowest_mixture_of_other_formulas": [{"formula": "LaPd2Si2", "space_group": "I4/mmm", "share_of_atoms": 0.5, "formation_energy_eV_per_atom": -0.958, "structure_is_from": "the Materials Project"}, {"formula": "LaPdCuSi2", "space_group": "I-4m2", "share_of_atoms": 0.5, "formation_energy_eV_per_atom": -0.786, "structure_is_by_analogy": true}], "energy_above_that_mixture_meV_per_atom": 31}, "notes_on_the_results": {"notes": ["No lower state came from starting with parallel or opposed spins."]}, "run_times": {"relaxation_and_ground_state": ["The learned potential PET-MAD, first guess at the structure, which DFT may not use (10 atoms): 10 s on 4 vCPUs (AMD EPYC).", "r²SCAN single point, 8 runs (10 atoms): from 11 s (196 k-points, light settings) to 29 s (192 k-points, spin-polarised, light settings) on 4 vCPUs (AMD EPYC), summing to 2.6 min.", "r²SCAN single point, 4 runs (20 atoms, spin-polarised, light settings): from 14 s (98 k-points) to 26 s (96 k-points) on 16 vCPUs (AMD EPYC), summing to 71 s.", "r²SCAN relaxation (10 atoms, 216 k-points, 4 steps): 22 s on 4 vCPUs (AMD EPYC).", "r²SCAN single point with band energies (10 atoms, 256 k-points, bands at 126 k-points): 13 s on 16 vCPUs (AMD EPYC).", "Together these used 35 vCPU-minutes."]}}